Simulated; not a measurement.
{"property": "hyperfine couplings of a paramagnetic defect, as ESR and ENDOR would see them", "host": "quartz-type GeO₂", "formula": "GeO2", "defect": "N on a site of O next to an interstitial H", "symbol": "N_O–H_i", "charge": 1, "spin_S": "1/2", "method": "Every coupling is calculated by DFT, and not measured, in the plane-wave PAW program VASP 6.6.1 (a patched build), with the tensors as in Szász, Hornos, Marsman and Gali (Phys. Rev. B 88, 075202). Each is under its method's name: the screened hybrid HSE06; DD-PBE0, an unscreened hybrid with a share of 1/ε∞ = 0.339 of exact exchange (with ε∞ from r²SCAN in our DFT code); the meta-GGA r²SCAN; or the GGA PBEsol. With less exact exchange a trapped carrier tends to spread further. The cell has 126 sites, on r²SCAN's lattice from our DFT code, with the Γ point alone, a cutoff of 400 eV and the PAW files Ge_d_GW, H, N and O. The starting structure and the spin came from an earlier search over sites, shapes and spins, in r²SCAN and HSE06 in our DFT code. HSE06 relaxed it at that spin, aiming at forces under 0.05 eV/Å. Each method was then made self-consistent at that one structure and spin, from HSE06's orbitals. The contact term includes VASP's perturbative term for the core's polarisation at N and O, which VASP finds with a GGA's potential in every method. It leaves out the frozen core's polarisation at Ge. The calculation is scalar-relativistic, with no spin–orbit coupling, and so has no g shift and no orbital term. It has no vibrations either. Nuclear spins, moments and abundances are from EasySpin's table, after Stone (IAEA INDC(NDS)-0658 and 0650).", "lab_check": "For nuclei other than transition-metal guests' own, the method passed its check against 73 measured couplings of 45 centres: HSE06's median error in a coupling's size was 7%, with 65 within 30%. DD-PBE0's was 7%, r²SCAN's 10% and PBEsol's 19%. HSE06's median error in 16 measured quadrupole couplings' sizes was 8%, and 58 of 71 centres had the point group of their source's model. Signs weren't checked, and many of the measured values were read from abstracts or from others' tables. Another 8 measured centres have no finished calculation.", "known_error": "In tests in HSE06 on a few centres, the largest coupling of the atom with the most spin changed by up to 7% in a cell twice as large (5 centres, in SiC, AlN, Si₃N₄ and HfO₂), by up to 3% with a higher cutoff and finer grids (9 centres), and by under 1% when relaxed further (10). In the first two of those tests, weaker couplings changed by up to 11% and 6%. All of those were at the Γ point. For five more centres in smaller cells of InGaZnO₄, In₂O₃ and ZnO, three of them at a mean-value point, the higher cutoff and finer grids changed none by over 4%. In narrower gaps the spin reaches further, and the errors are larger: for Se⁺ in Si, in PBEsol, 512 sites on a mesh changed the nearest Si's coupling by about 20%, and a weaker one by over a factor of two. Each PAW file was tested on a few small radicals or free ions, against all-electron X2C in PySCF in the same functional, with the coupling's operator by our own code. Each isotope below has VASP's error in a for the worst test with s-like spin, and for the worst with pure p or d spin, whose a comes from polarisation alone, where there was such a test. Those errors are percentages of the all-electron HSE06 value, and a positive one lies on the side away from zero. With p or d spin, much of r²SCAN's and PBEsol's difference from HSE06 in a is this error in the core's treatment, so b and the atoms' spins compare the functionals more fairly. The field gradients weren't tested in that way. Quadrupole couplings of B, Zn, Ga, Ge and In may be somewhat off. Searching 61 defects again, with three times the random moves, found a lower state at 7 of their 183 stable charges (4%).", "definitions": "Couplings are for H = S·A·I, with the state's whole spin S, and include the sign of the isotope's magnetic moment. The isotropic part a is the contact term. The axial part b is half of the dipolar principal value of largest size, so an axial tensor has a + 2b along its axis and a − b across it. At g = 2, 28.0 MHz splits a line by 1 mT. Vzz is the electric field gradient's principal value of largest size, and η is |Vxx − Vyy|/|Vzz|. In the methods other than HSE06, b and Vzz are from the principal values whose axes lie nearest to HSE06's. An atom's spin is the net spin, in electrons, of all the space that is nearer to it than to any other atom, so a vacancy's is shared among its neighbours. The parts by angular momentum are those within its PAW sphere, which misses much of a diffuse orbital and can take in some of a neighbour's. Places are in Å from the defect's middle. They and the axes are in the Cartesian frame of the primitive cell below. A small v is a vacancy.", "structure_in_HSE06": {"in_words": "One N lies 0.36 Å from a 2-fold site of O, with 1 H at 1.04 Å and 2 Ge at 1.91 to 1.92 Å. One H lies between the sites, with 1 N at 1.04 Å, 1 O at 2.10 Å and 2 Ge at 2.49 to 2.51 Å. Those two atoms are 1.04 Å apart.", "atoms_as_element_x_y_z_spin": ["N 0.48 -0.18 0.00 0.87", "H -0.48 0.18 0.00 0.05", "Ge 1.71 1.04 -0.81 -0.01", "Ge 0.74 -1.59 1.28 -0.01", "O -2.20 1.28 0.50 0.00"]}, "spin_on_all_atoms_by_element": {"HSE06": {"Ge": -0.01, "H": 0.05, "N": 0.87, "O": 0.1}, "DD-PBE0": {"Ge": -0.01, "H": 0.05, "N": 0.89, "O": 0.08}, "r²SCAN": {"Ge": -0.02, "H": 0.04, "N": 0.84, "O": 0.14}, "PBEsol": {"Ge": -0.01, "H": 0.04, "N": 0.73, "O": 0.24}}, "isotopes": {"¹⁴N": {"I": "1", "γ/2π_MHz/T": 3.078, "Q_barn": 0.02044, "natural_abundance_percent": 99.632, "tests_on_radicals": {"with s-like spin": {"all_electron_a_in_HSE06_MHz": 127, "VASP's_error_percent": {"HSE06": 2, "r²SCAN": 13, "PBEsol": 5}}, "with pure p spin": {"all_electron_a_in_HSE06_MHz": 26.2, "VASP's_error_percent": {"HSE06": 6, "r²SCAN": 67, "PBEsol": 22}}, "VASP's_error_in_b_in_HSE06_percent": 3}}, "¹H": {"I": "1/2", "γ/2π_MHz/T": 42.577, "natural_abundance_percent": 99.9885, "tests_on_radicals": {"with s-like spin": {"all_electron_a_in_HSE06_MHz": 1440, "VASP's_error_percent": {"HSE06": 0, "r²SCAN": 1, "PBEsol": 0}}}}, "¹⁷O": {"I": "5/2", "γ/2π_MHz/T": -5.774, "Q_barn": -0.0256, "natural_abundance_percent": 0.038, "tests_on_radicals": {"with s-like spin": {"all_electron_a_in_HSE06_MHz": -275, "VASP's_error_percent": {"HSE06": 3, "r²SCAN": 15, "PBEsol": 6}}, "with pure p spin": {"all_electron_a_in_HSE06_MHz": -58.8, "VASP's_error_percent": {"HSE06": 5, "r²SCAN": 69, "PBEsol": 19}}, "VASP's_error_in_b_in_HSE06_percent": 2}}, "⁷³Ge": {"I": "9/2", "γ/2π_MHz/T": -1.49, "Q_barn": -0.19, "natural_abundance_percent": 7.73, "tests_on_radicals": {"with s-like spin": {"all_electron_a_in_HSE06_MHz": -209, "VASP's_error_percent": {"HSE06": -3, "r²SCAN": -4, "PBEsol": 0}}, "with pure p spin": {"all_electron_a_in_HSE06_MHz": -60.2, "VASP's_error_percent": {"HSE06": -12, "r²SCAN": -18, "PBEsol": 1}}, "VASP's_error_in_b_in_HSE06_percent": -1}}}, "about_the_shells": "No symmetry was imposed on the runs. The approximate point group has those of the crystal's operations that keep the nearby atoms within 0.07 Å (0.2 Å in a flexible network, if its bonds match), and the main spins and their couplings within 15%, in HSE06 or on a mesh if one was run. Spins and tensors are averaged over it, since the supercell and its k-point often have less symmetry than the defect. Where they split like nuclei by more than that, the group found is too low. A shell is the nuclei of one element that lie about as far from the defect's middle and whose principal values match within about 5% of the largest, by symmetry or by chance. Its values are their mean, and its place, neighbours and axis are those of one of them. Only the defect's own atoms, those with the most spin and the most strongly coupled are given, and none that lies nearly as close to the defect's image in the next cell. The values are for one frozen structure, whose spin can be gathered on fewer atoms than ESR finds. A real centre that hops or tunnels between like distortions shows their average, and one on another of the host's sites may differ.", "approximate_point_group": "C1", "shells": [{"nucleus": "¹⁴N", "count": 1, "role": "the defect's own and the one with the most spin in HSE06", "place_Å": "0.48 -0.18 0.00", "neighbours": "1 H at 1.04 Å and 2 Ge at 1.91 to 1.92 Å", "spin_on_each_atom": {"HSE06": 0.866, "DD-PBE0": 0.886, "r²SCAN": 0.838, "PBEsol": 0.728}, "spin_in_its_sphere_in_HSE06": {"s": 0.026, "p": 0.596}, "isotropic_a_MHz": {"HSE06": 40.2, "DD-PBE0": 44.1, "r²SCAN": 65.3, "PBEsol": 25.4}, "core's_part_of_a_in_HSE06_MHz": -44.1, "axial_b_MHz": {"HSE06": 43.6, "DD-PBE0": 44.3, "r²SCAN": 42.8, "PBEsol": 36.7}, "principal_values_in_HSE06_MHz": [128, -3.86, -2.96], "axis_of_b_in_HSE06": "0.16 0.58 0.80", "quadrupole_coupling_eQVzz/h_MHz": {"HSE06": 3.58, "DD-PBE0": 3.71, "r²SCAN": 3.27, "PBEsol": 2.39}, "η_in_HSE06": 0.14}, {"nucleus": "¹H", "count": 1, "role": "the defect's own", "place_Å": "-0.48 0.18 0.00", "from_the_nearest_atom_with_the_most_spin_Å": 1.04, "neighbours": "1 N at 1.04 Å", "spin_on_each_atom": {"HSE06": 0.05, "DD-PBE0": 0.051, "r²SCAN": 0.044, "PBEsol": 0.043}, "spin_in_its_sphere_in_HSE06": {"s": -0.015, "p": 0.007}, "isotropic_a_MHz": {"HSE06": -59.7, "DD-PBE0": -63.3, "r²SCAN": -61.6, "PBEsol": -43.3}, "axial_b_MHz": {"HSE06": 29.5, "DD-PBE0": 30.2, "r²SCAN": 29.0, "PBEsol": 25.2}, "principal_values_in_HSE06_MHz": [-109, -68.8, -0.75], "axis_of_b_in_HSE06": "0.94 -0.34 0.02"}, {"nucleus": "¹⁷O", "count": 1, "place_Å": "2.67 1.34 0.60", "from_the_nearest_atom_with_the_most_spin_Å": 2.73, "neighbours": "2 Ge at 1.73 to 1.75 Å", "spin_on_each_atom": {"HSE06": 0.027, "DD-PBE0": 0.022, "r²SCAN": 0.035, "PBEsol": 0.054}, "spin_in_its_sphere_in_HSE06": {"s": 0.001, "p": 0.024}, "isotropic_a_MHz": {"HSE06": -8.04, "DD-PBE0": -8.3, "r²SCAN": -9.16, "PBEsol": -6.33}, "core's_part_of_a_in_HSE06_MHz": 3.9, "axial_b_MHz": {"HSE06": -5.21, "DD-PBE0": -4.5, "r²SCAN": -6.57, "PBEsol": -8.96}, "principal_values_in_HSE06_MHz": [-18.5, -3.12, -2.55], "axis_of_b_in_HSE06": "0.96 0.27 -0.11", "quadrupole_coupling_eQVzz/h_MHz": {"HSE06": -7.44, "DD-PBE0": -7.51, "r²SCAN": -7.1, "PBEsol": -6.89}, "η_in_HSE06": 0.59}, {"nucleus": "⁷³Ge", "count": 2, "place_Å": "1.71 1.04 -0.81", "from_the_nearest_atom_with_the_most_spin_Å": 1.91, "neighbours": "3 O at 1.71 to 1.73 Å and 1 N at 1.91 Å", "spin_on_each_atom": {"HSE06": -0.007, "DD-PBE0": -0.007, "r²SCAN": -0.009, "PBEsol": -0.006}, "spin_in_its_sphere_in_HSE06": {"s": -0.004, "p": -0.012, "d": 0.003}, "isotropic_a_MHz": {"HSE06": 13.0, "DD-PBE0": 13.6, "r²SCAN": 12.7, "PBEsol": 11.8}, "axial_b_MHz": {"HSE06": 0.61, "DD-PBE0": 0.67, "r²SCAN": 0.66, "PBEsol": 0.47}, "principal_values_in_HSE06_MHz": [14.2, 12.5, 12.3], "axis_of_b_in_HSE06": "0.52 0.80 -0.29", "quadrupole_coupling_eQVzz/h_MHz": {"HSE06": -43.8, "DD-PBE0": -45.7, "r²SCAN": -39.3, "PBEsol": -34.9}, "η_in_HSE06": 0.23}, {"nucleus": "¹⁷O", "count": 1, "place_Å": "-0.13 -0.90 2.60", "from_the_nearest_atom_with_the_most_spin_Å": 2.77, "neighbours": "2 Ge at 1.73 to 1.75 Å", "spin_on_each_atom": {"HSE06": 0.023, "DD-PBE0": 0.018, "r²SCAN": 0.031, "PBEsol": 0.052}, "spin_in_its_sphere_in_HSE06": {"s": 0.001, "p": 0.021}, "isotropic_a_MHz": {"HSE06": -5.0, "DD-PBE0": -5.45, "r²SCAN": -5.89, "PBEsol": -2.9}, "core's_part_of_a_in_HSE06_MHz": 3.44, "axial_b_MHz": {"HSE06": -4.68, "DD-PBE0": -3.93, "r²SCAN": -6.11, "PBEsol": -8.84}, "principal_values_in_HSE06_MHz": [-14.4, -0.45, -0.19], "axis_of_b_in_HSE06": "-0.12 -0.56 0.82", "quadrupole_coupling_eQVzz/h_MHz": {"HSE06": -7.48, "DD-PBE0": -7.55, "r²SCAN": -7.15, "PBEsol": -6.94}, "η_in_HSE06": 0.5}, {"nucleus": "¹⁷O", "count": 1, "place_Å": "-0.10 -0.85 -3.15", "from_the_nearest_atom_with_the_most_spin_Å": 3.27, "neighbours": "2 Ge at 1.74 to 1.75 Å", "spin_on_each_atom": {"HSE06": 0.008, "DD-PBE0": 0.007, "r²SCAN": 0.011, "PBEsol": 0.016}, "spin_in_its_sphere_in_HSE06": {"p": 0.006}, "isotropic_a_MHz": {"HSE06": -3.35, "DD-PBE0": -3.33, "r²SCAN": -4.24, "PBEsol": -3.15}, "core's_part_of_a_in_HSE06_MHz": 0.99, "axial_b_MHz": {"HSE06": -1.49, "DD-PBE0": -1.32, "r²SCAN": -1.97, "PBEsol": -2.58}, "principal_values_in_HSE06_MHz": [-6.34, -1.88, -1.83], "axis_of_b_in_HSE06": "0.40 0.11 0.91", "quadrupole_coupling_eQVzz/h_MHz": {"HSE06": -7.31, "DD-PBE0": -7.34, "r²SCAN": -7.03, "PBEsol": -7.04}, "η_in_HSE06": 0.67}, {"nucleus": "¹⁷O", "count": 1, "place_Å": "-1.78 -2.04 -1.21", "from_the_nearest_atom_with_the_most_spin_Å": 3.16, "neighbours": "2 Ge at 1.74 to 1.75 Å", "spin_on_each_atom": {"HSE06": 0.012, "DD-PBE0": 0.009, "r²SCAN": 0.016, "PBEsol": 0.025}, "spin_in_its_sphere_in_HSE06": {"p": 0.01}, "isotropic_a_MHz": {"HSE06": -1.44, "DD-PBE0": -1.58, "r²SCAN": -2.09, "PBEsol": -0.92}, "core's_part_of_a_in_HSE06_MHz": 1.73, "axial_b_MHz": {"HSE06": -2.35, "DD-PBE0": -2.03, "r²SCAN": -3.08, "PBEsol": -4.19}, "principal_values_in_HSE06_MHz": [-6.13, 0.93, 0.89], "axis_of_b_in_HSE06": "0.72 0.61 0.33", "quadrupole_coupling_eQVzz/h_MHz": {"HSE06": -7.33, "DD-PBE0": -7.38, "r²SCAN": -7.04, "PBEsol": -7.02}, "η_in_HSE06": 0.45}, {"nucleus": "¹⁷O", "count": 1, "place_Å": "-0.08 2.60 1.63", "from_the_nearest_atom_with_the_most_spin_Å": 3.28, "neighbours": "2 Ge at 1.74 to 1.75 Å", "spin_on_each_atom": {"HSE06": 0.005, "DD-PBE0": 0.004, "r²SCAN": 0.007, "PBEsol": 0.01}, "spin_in_its_sphere_in_HSE06": {"p": 0.004}, "isotropic_a_MHz": {"HSE06": -2.03, "DD-PBE0": -2.08, "r²SCAN": -2.43, "PBEsol": -1.56}, "core's_part_of_a_in_HSE06_MHz": 0.7, "axial_b_MHz": {"HSE06": -1.13, "DD-PBE0": -1.01, "r²SCAN": -1.44, "PBEsol": -1.83}, "principal_values_in_HSE06_MHz": [-4.28, -0.91, -0.89], "axis_of_b_in_HSE06": "-0.23 0.91 0.34", "quadrupole_coupling_eQVzz/h_MHz": {"HSE06": -7.4, "DD-PBE0": -7.43, "r²SCAN": -7.13, "PBEsol": -7.15}, "η_in_HSE06": 0.64}], "agreement_between_methods": {"about": "Each is against HSE06. The overlap is 1 − Σ|s − s′|/Σ(|s| + |s′|) over all atoms, and is 1 where their spins are the same. The counts and the mean are over the shells above that have a principal value of 5 MHz or more in HSE06, and the mean is of the changes' sizes, in the principal value whose axis lies nearest to that of HSE06's largest.", "DD-PBE0": {"overlap_of_the_atoms'_spins": 0.98, "shells_with_the_same_sign_of_a": "7 of 7", "same_strongest_shell": true, "mean_change_in_the_largest_principal_value_percent": 6}, "r²SCAN": {"overlap_of_the_atoms'_spins": 0.96, "shells_with_the_same_sign_of_a": "7 of 7", "same_strongest_shell": true, "mean_change_in_the_largest_principal_value_percent": 19}, "PBEsol": {"overlap_of_the_atoms'_spins": 0.86, "shells_with_the_same_sign_of_a": "7 of 7", "same_strongest_shell": true, "mean_change_in_the_largest_principal_value_percent": 30}}, "host_crystal": {"space_group": "P3_121", "primitive_cell_Å": ["4.9873 0.0000 0.0000", "-2.4936 4.3191 0.0000", "0.0000 0.0000 5.6746"], "supercell_matrix": [[0, 1, -2], [2, -1, 0], [-3, -2, 0]], "nearest_image_Å": 12.4}, "run_times": ["a rough start in PBEsol or PBEsol+U, an HSE06 relaxation, and the couplings in HSE06 and then in the three other methods, in VASP (127 atoms): 7,703 s on 16 vCPUs (AMD EPYC)."]}